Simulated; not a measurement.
{"formula": "BiCoO(PO4)", "space_group": "P2_1/c", "property": "electronic permittivity and Born charges", "method": {"name": "HSE06 perturbation theory, with the ions held, on the structure from r²SCAN+U (U = 2.3 eV on Co), in its magnetic order", "program": "dft", "known_error": "In our tests of HSE06 on 15 magnetic insulators, beside four in which it gave no value or didn't finish, the electronic permittivity was typically 6% from the measured one, and no crystal's mean error was much over 10%, except in two compounds of Eu, whose values were 20 and 51% too high."}, "notes": ["The indices and the reflectance, at normal incidence, hold well below the gap and above the vibrations, and the polarisability is by Clausius and Mossotti's relation. A single permittivity is a mean over directions, and the single index and the reflectance follow from the mean electronic permittivity. The principal indices are listed lowest first, and the birefringence is their spread.", "Tensors have x along a and y in the plane of a and b, and a Born tensor is that of the atom at its site's listed position, with a row for each direction of the field. An element's sites are numbered in the structure's order.", "The structure's stability wasn't tested in HSE06.", "The values leave out spin–orbit coupling.", "The remaining notes are on the crystal's structure and ground state.", "In our tests on oxides, the gap in r²SCAN with a U missed measured ones by 0.5 eV on average, and was about as often too wide as too narrow.", "With spin–orbit coupling a gap in r²SCAN+U is usually too narrow, so it needn't be nearer the real one than the gap without.", "r²SCAN+U can choose the wrong magnetic order, or give one to a crystal that really has none."], "caution": "The crystal's structure or ground state is in some doubt; see the notes after the results.", "structure": {"cell": {"a": 5.235, "b": 11.307, "c": 7.555, "beta": 113.29}, "sites": [["Bi", "4e", 0.075, 0.0992, 0.1902], ["Co", "4e", 0.4417, 0.0838, 0.817], ["P", "4e", 0.1892, 0.6513, 0.9765], ["O", "4e", 0.1287, 0.1723, 0.6114], ["O", "4e", 0.2388, 0.0222, 0.9843], ["O", "4e", 0.2706, 0.5821, 0.1666], ["O", "4e", 0.283, 0.5811, 0.8375], ["O", "4e", 0.3184, 0.7238, 0.5105]], "relaxed_in": "r²SCAN+U (U = 2.3 eV on Co)", "starting_structure": "a measured one from the Crystallography Open Database"}, "values": {"electronic_permittivity": 3.69, "refractive_index": 1.92, "principal_refractive_indices": [1.886, 1.933, 1.944], "birefringence": 0.058, "reflectance_below_the_gap": 0.099, "electronic_polarisability_Å3_per_formula_unit": 11.6, "electronic_permittivity_tensor": [[3.65, 0, -0.09], [0, 3.78, 0], [-0.09, 0, 3.64]], "born_charges_e": [{"site": "Bi", "mean": 4.11, "tensor": [[3.93, -0.35, -0.4], [-0.72, 4.6, -0.1], [-0.33, -0.13, 3.82]]}, {"site": "Co", "mean": 2.39, "tensor": [[2.74, 0.12, 0.23], [0.08, 2.12, -0.08], [0.17, -0.1, 2.3]]}, {"site": "P", "mean": 3.81, "tensor": [[2.89, -0.17, -0.52], [-0.39, 4.38, 0.09], [-0.43, -0.21, 4.17]]}, {"site": "O1", "mean": -1.92, "tensor": [[-1.88, 0.15, -0.46], [0.05, -2.07, -0.18], [-0.51, -0.05, -1.8]]}, {"site": "O2", "mean": -2.12, "tensor": [[-2.41, 0.1, 0.42], [-0.04, -1.72, -0.57], [0.31, -0.64, -2.23]]}, {"site": "O3", "mean": -2.12, "tensor": [[-2.1, -0.03, 0.52], [-0.03, -1.69, 0.82], [0.64, 0.81, -2.57]]}, {"site": "O4", "mean": -2.1, "tensor": [[-1.74, 0.23, 0.63], [0.32, -2.38, -0.98], [0.62, -1.13, -2.17]]}, {"site": "O5", "mean": -2.06, "tensor": [[-1.43, 0.18, -0.42], [0.08, -3.23, -0.03], [-0.47, 0.02, -1.51]]}]}, "ground_state": {"method": "r²SCAN+U", "program": "dft", "energy_above_hull_meV_per_atom": 0, "magnetic_order": "antiferromagnetic"}, "notes_on_the_results": {"notes": ["The remaining notes are on the crystal's structure and ground state.", "The ground state's band edges weren't searched for again with spin–orbit coupling, so its gap with that may be too wide."]}, "run_times": {"this_property": ["HSE06 single point (64 atoms, 4 k-points, spin-polarised): 37 min on 16 vCPUs (AMD EPYC).", "HSE06 DFPT permittivity and Born charges with their ground state (64 atoms, 4 k-points, further k-points of its own for the field's response, spin-polarised): 15 min on 32 vCPUs (AMD EPYC).", "Together these used 18 vCPU-hours."]}}